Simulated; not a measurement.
{"formula": "AuO(OH)", "space_group": "P-1", "property": "electric field gradients and quadrupole couplings", "method": {"name": "r²SCAN", "program": "dft", "known_error": "These runs use's own PAW data, which differ from the ground state's."}, "notes": ["The gradients are for atoms at rest. Vzz is the tensor's principal value of largest size. A coupling is the size of eQVzz/h, for the isotope's tabulated quadrupole moment Q (Stone, IAEA, INDC(NDS)-0833, 2021). A site's number counts its element's sites in the structure's order.", "Spin–orbit coupling is left out, which can move the gradients at and beside Au. In our tests it moved some heavy elements' by next to nothing, and Bi's in Bi₂Se₃ by over half.", "Our tests had no ²H. Where water or a CH₃, NH₃ or NH₄ group turns, a measured coupling is an average, and can be far smaller."], "caution": "Some of these results are doubtful; see the notes after them.", "structure": {"cell": {"a": 4.085, "b": 4.625, "c": 5.393, "alpha": 91.59, "beta": 90.8, "gamma": 113.4}, "sites": [["Au", "1a", 0, 0, 0], ["Au", "1f", 0.5, 0, 0.5], ["O", "2i", 0.0558, 0.7765, 0.297], ["O", "2i", 0.2487, 0.7829, 0.8002], ["H", "2i", 0.0826, 0.5389, 0.7523]], "relaxed_in": "r²SCAN", "starting_structure": "a calculated one from the Materials Project"}, "values": {"sites": {"Au1": {"Vzz_1e21_V_per_m2": 14.4, "asymmetry": 0.51, "Vzz_axis": "at 80° to its shortest bond (to O)", "isotope": "197Au", "quadrupole_coupling_size_MHz": 190, "highest_NQR_line_MHz": 99.0}, "Au2": {"Vzz_1e21_V_per_m2": -11.1, "asymmetry": 0.96, "Vzz_axis": "at 15° to its shortest bond (to O)", "isotope": "197Au", "quadrupole_coupling_size_MHz": 147, "highest_NQR_line_MHz": 84.2}, "O1": {"Vzz_1e21_V_per_m2": -15.6, "asymmetry": 0.54, "isotope": "17O", "quadrupole_coupling_size_MHz": 9.65, "highest_NQR_line_MHz": 2.75}, "O2": {"Vzz_1e21_V_per_m2": -13.7, "asymmetry": 0.38, "isotope": "17O", "quadrupole_coupling_size_MHz": 8.49, "highest_NQR_line_MHz": 2.48}, "H": {"Vzz_1e21_V_per_m2": 0.92, "asymmetry": 0.21, "isotope": "2H", "quadrupole_coupling_size_MHz": 0.064, "highest_NQR_line_MHz": 0.051}}}, "ground_state": {"method": "r²SCAN", "program": "dft", "energy_above_hull_meV_per_atom": 18, "magnetic_order": "none"}, "notes_on_the_results": {"notes": ["By Löwdin's projections in the DFT code, Au1's d orbitals hold 8.98 electrons, and dxy + dx²−y² − (dxz + dyz)/2 − dz² is −0.68, with z along the axis of Vzz; Au2's d orbitals hold 8.98 electrons, and dxy + dx²−y² − (dxz + dyz)/2 − dz² is +0.32, with z along the axis of Vzz. These counts move charge from anions to cations, so they compare only between sites with like neighbours, and to about 0.03 electron. A positive imbalance makes Vzz more positive, but uneven p orbitals, which aren't counted, often outweigh it.", "The gradient at Au1 and Au2 is less sure than the known error says. Those of linear gold(I) were 11 to 38% too small, and those of square-planar gold(III) up to 1.9 mm/s off, most of all where the measured one is near zero.", "Where the asymmetry is near 1, Vzz's sign and axis say little.", "The remaining notes are on the crystal's structure and ground state.", "Learned potentials relaxed some other structures of this formula and put them higher, and DFT didn't calculate them, so one may still be lower.", "In our tests on compounds of Rh, Ir, Pd, Pt or Au with oxygen or a halogen, so narrow a gap in r²SCAN was typically 45 to 65% narrower than HSE06's, which may itself be too wide."]}, "run_times": {"this_property": ["r²SCAN single point with electric field gradients (8 atoms, 432 k-points): 31 s on 4 vCPUs (Intel Xeon).", "r²SCAN single point (8 atoms, 432 k-points): 35 s on 4 vCPUs (Intel Xeon).", "Together these used 4.4 vCPU-minutes."]}}